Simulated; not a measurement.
{"formula": "Ta3Nb5", "space_group": "P4/mmm", "property": "surface energy and work function", "of": {"face": "(0 0 1)", "terminations": ["Nb, with Ta at 1.66 Å, Nb at 3.33 Å, Nb at 4.96 Å, Ta at 6.63 Å, Nb at 8.28 Å and Ta at 9.93 Å beneath it as cut", "Nb, with Ta at 1.67 Å, Nb at 3.32 Å and Ta at 4.97 Å beneath it as cut"]}, "method": {"name": "r²SCAN on a slab", "program": "dft", "known_error": "In our r²SCAN tests, work functions were 0.2 eV too low on average and up to 0.7 (37 faces of 16 crystals), and five elements' mean surface energies within 21% of measurement; compounds' are untested."}, "notes": ["The surface stress is rough: in our test on one face of a metal, it went from 0.8 to 1.9 N/m with the mesh and the thickness.", "The slab's two sides differ, so its energy and stress are their means, and any pair of numbers is in the order of the terminations.", "The slab is bare and stoichiometric. A learned potential (PET-OMat) chose its cut and starting positions, from which r²SCAN relaxed it, with its middle held. A reconstruction may have been missed, and no other thickness was tried.", "The values leave out spin–orbit coupling."], "structure": {"cell": {"a": 3.303, "c": 13.227}, "sites": [["Ta", "1a", 0, 0, 0], ["Ta", "2h", 0.5, 0.5, 0.3753], ["Nb", "1b", 0, 0, 0.5], ["Nb", "2g", 0, 0, 0.2491], ["Nb", "2h", 0.5, 0.5, 0.1258]], "relaxed_in": "r²SCAN", "starting_structure": "a calculated one from the Alexandria database", "slab": {"atoms": 8, "thickness_A": 13.2, "surface_cell": {"a": 3.3, "b": 3.3, "gamma": 90.0}}}, "values": {"mean_surface_energy_J_per_m2": 2.43, "work_function_eV": [3.62, 3.62], "mean_tensile_surface_stress_averaged_over_directions_N_per_m": 1.2, "outer_atoms_move_out_from_slab_middle_A": [{"Nb": -0.19}, {"Nb": -0.19}]}, "ground_state": {"method": "r²SCAN", "program": "dft", "energy_above_hull_meV_per_atom": 7, "magnetic_order": "none"}, "notes_on_the_results": {"notes": ["The cut breaks 36.7 Nb–Nb (2.85 Å) and 18.3 Ta–Nb (3.29 to 3.30 Å) bonds per nm², for the two new faces together."]}, "run_times": {"this_property": ["The learned potential PET-OMat, first guess at the structure, which DFT may not use (8 atoms): 8 s on 4 vCPUs (Intel Xeon).", "The learned potential PET-OMat, screening and relaxations of candidate slabs, 4 runs (at most 112 atoms): from 19 s (1 face) to 2.5 min (15 faces) on 16 vCPUs, summing to 3.6 min.", "r²SCAN relaxation in a fixed cell, 3 runs (cell with vacuum, 5 steps): from 30 s (40 atoms, 24 k-points) to 47 s (32 atoms, 33 k-points) on 16 vCPUs, summing to 2.0 min.", "r²SCAN relaxation in a fixed cell (8 atoms, 121 k-points, cell with vacuum, 3 steps): 16 s on 4 vCPUs (AMD EPYC).", "r²SCAN single point, 3 runs (cell with vacuum): from 42 s to 47 s (both of those: 32 atoms, 85 k-points) on 16 vCPUs, summing to 2.3 min.", "r²SCAN single point, 4 runs (8 atoms): from 19 s (1,445 k-points) to 1.7 min (1,680 k-points) on 4 vCPUs, summing to 2.9 min.", "Together these used 2.3 vCPU-hours.", "These runs were for 4 cuts of its faces together."]}}